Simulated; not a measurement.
{"formula": "CdS", "space_group": "P6_3mc", "property": "thermal expansion", "method": {"name": "the quasi-harmonic approximation to first order (Grüneisen's relation), by finite displacements in r²SCAN+rVV10", "program": "The DFT code for the forces and stresses, with our own scripts for the phonons and their sums", "known_error": "In our test of r²SCAN on 31 insulators without moments, mostly simple and all bonded in three dimensions, the mean coefficient near 300 K was typically 9% from the measured one, and nine in ten were within 20%, while the seven whose axes were compared, all uniaxial, were typically 1 × 10⁻⁶/K off along an axis and 4 at worst, which a crystal that expands more may exceed."}, "notes": ["The phonons are frozen waves at 4 special wavevectors, in supercells of up to 16 atoms, with the crystal pulled and pushed by up to 0.8%.", "The modes and the stiffness are kept as at 0 K, so above 300 K a real crystal's coefficient usually rises further than these do.", "The full quasi-harmonic approximation, which lets the crystal soften as it swells, tends to overshoot in insulators. Here it takes each frequency as a straight line in the strain, which raised its value by 1 to 8% in our test on seven cubic crystals.", "Left out are defects, melting and other changes of phase, and any anharmonicity beyond the modes' shift with strain.", "A mean coefficient is over the directions, and at one temperature unless a range is named. The bulk moduli are Reuss's bound. Those at 0 and 300 K are the static lattice's at those temperatures' volumes, so they have only the softening that comes from swelling. The modes are grouped by frequency, and their Grüneisen parameters are weighted by heat capacity. Those, the thermal pressures and any compliances are at the volume of 0 K with zero-point motion, and the mean coefficient is the thermal pressure over three times the modulus there.", "The remaining notes are on the crystal's structure and ground state.", "The gap in r²SCAN+rVV10 is typically 20 to 30% too narrow, by our tests."], "caution": "Some of these results are doubtful; see the notes after them.", "structure": {"cell": {"a": 4.146, "c": 6.731}, "sites": [["Cd", "2b", "1/3", "2/3", 0], ["S", "2b", "1/3", "2/3", 0.3773]], "relaxed_in": "r²SCAN+rVV10", "starting_structure": "a measured one from the Crystallography Open Database"}, "values": {"mean_linear_expansion_at_300_K_1e-6_per_K": 2.9, "expansion_by_axis_at_300_K_1e-6_per_K": {"a": 3.2, "b": 3.2, "c": 2.3}, "thermal_pressure_by_axis_at_300_K_MPa_per_K": {"a": 0.55, "b": 0.55, "c": 0.51}, "compliances_at_0_K_per_TPa": {"S11 + S12": 11.0, "S13": -5.51, "S33": 16.3}, "mean_linear_expansion_by_temperature_1e-6_per_K": {"100 K": null, "200 K": 1.9, "300 K": 2.9, "400 K": 3.3, "500 K": 3.5, "700 K": 3.6, "1000 K": 3.7, "1300 K": 3.8}, "mean_linear_expansion_from_300_to_1000_K_1e-6_per_K": 3.5, "fully_quasi_harmonic_expansion_at_300_K_1e-6_per_K": 3.0, "mean_gruneisen_parameter_at_300_K": 0.35, "mean_frequency_by_half_of_the_modes_cm-1": {"lower": 76, "upper": 273}, "gruneisen_parameter_by_half_of_the_modes": {"lower": -0.8, "upper": 1.6}, "part_of_mean_expansion_by_half_of_the_modes_1e-6_per_K": {"lower": -3.3, "upper": 6.2}, "thermal_pressure_at_300_K_MPa_per_K": 0.54, "zero_point_swelling_percent_of_volume": 0.41, "volume_at_300_K_Å3_per_atom": 25.15, "density_at_300_K_g_per_cm3": 4.77, "static_bulk_modulus_GPa": 63, "bulk_modulus_at_0_K_GPa": 62, "bulk_modulus_at_300_K_GPa": 62, "heat_capacity_at_constant_pressure_at_300_K_J_per_K_mol_atoms": 23.2, "specific_heat_at_300_K_J_per_g_K": 0.321}, "measured": ["The measured bulk modulus is 62 GPa (quoted by Tan et al., Acta Physica Polonica A, 2011).", "The measured linear thermal expansion is 2.77 × 10⁻⁶/K, along c, at 300 K (quoted by Adachi, Properties of Semiconductor Alloys, 2009).", "The measured linear thermal expansion is 4.3 × 10⁻⁶/K, in the basal plane, at 300 K (quoted by Adachi, Properties of Semiconductor Alloys, 2009).", "Measured: Grüneisen parameter 0.49 (298 K).", "Measured: Grüneisen parameter 0.61 (298 K).", "Measured: Grüneisen parameter -0.8 (wurtzite, low-temperature limit, from thermal expansion).", "Measured: bulk modulus 62 GPa.", "Measured: bulk modulus 61.5 GPa.", "Measured: density 4.82 g/cm³ (greenockite, hexagonal).", "Measured: density 4.819 g/cm³ (greenockite).", "Measured: density 4.82 g/cm³ (300 K).", "Measured: heat capacity 47.38 J/(mol K).", "Measured: heat capacity 48.7 J/(mol K) (298 K).", "Measured: heat capacity 47.6 J/(mol K) (300 K).", "Measured: linear thermal expansion coefficient 4 10⁻⁶/K (hexagonal, 300 K).", "Measured: linear thermal expansion coefficient 4 10⁻⁶/K (in the basal plane, 298 K).", "Measured: linear thermal expansion coefficient 4 10⁻⁶/K (greenockite, along c).", "Measured: linear thermal expansion coefficient 4 10⁻⁶/K (greenockite, along c, 298 K).", "Measured: linear thermal expansion coefficient 4 10⁻⁶/K (wurtzite).", "Measured: volume 25.12 Å³/atom (diffraction)."], "ground_state": {"method": "r²SCAN+rVV10", "program": "dft", "energy_above_hull_meV_per_atom": 0, "magnetic_order": "none"}, "notes_on_the_results": {"notes": ["As a check, a set that samples the zone more coarsely (2 special wavevectors, in supercells of up to 16 atoms) gives a mean coefficient of 3.4 × 10⁻⁶/K and a mean Grüneisen parameter of 0.42. Along an axis the two sets' coefficients differ by up to 0.8 × 10⁻⁶/K. Both sets were chosen by the learned potentials PET-OMAD and PET-MAD, which give 3.7 and 1.5 × 10⁻⁶/K for the mean coefficient, on structures that the potentials relaxed and DFT didn't.", "At 100 K these wavevectors give a mean coefficient of −1.1 × 10⁻⁶/K, which may be far off and isn't counted as a result, since they stand poorly for the lowest modes.", "In the coarser set of wavevectors, the Grüneisen parameters of the groups of modes differ by up to 0.13, and their mean frequencies by up to 1%.", "Modes with a negative Grüneisen parameter, which stiffen as the crystal swells, take 4.9 × 10⁻⁶/K from the mean coefficient, which is 63% of what the rest adds. In the coarser set that share is 56%. They lie at 48 cm⁻¹ on average, with 85% of their kinetic energy on Cd.", "In DFT the crystal passes our test of stability at the wavevectors that give these numbers, near the volume that zero-point motion gives it. It is stable throughout the zone in the learned potentials PET-OMAD, PET-MAD and PET-OMat, on structures that the potentials relaxed and DFT didn't.", "A separate calculation of its harmonic spectrum, by frozen waves, found no imaginary mode at its own wavevectors."]}, "run_times": {"this_property": ["The learned potential PET-OMAD, relaxation, and quasi-harmonic phonons in supercells (4-atom unit cell): 63 s on 4 vCPUs (AMD EPYC).", "The learned potential PET-MAD, relaxation, and quasi-harmonic phonons in supercells (4-atom unit cell): 85 s on 4 vCPUs (AMD EPYC).", "The learned potential PET-OMat, relaxation, and quasi-harmonic phonons in supercells (4-atom unit cell): 78 s on 4 vCPUs (AMD EPYC).", "r²SCAN+rVV10 single point, 12 runs (4 atoms, 320 k-points): 8 to 15 s each on 4 vCPUs (AMD EPYC), summing to 2.0 min.", "r²SCAN+rVV10 single point, 80 runs (16 atoms, 64 k-points): 32 s to 2.1 min each on 16 vCPUs, summing to 70 min.", "Together these used 19 vCPU-hours."]}}